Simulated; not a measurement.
{"formula": "BaTe", "space_group": "Fm-3m", "property": "shifts of the vibrations at Γ with pressure", "method": {"name": "harmonic modes at Γ, from force constants by displacements in r²SCAN+rVV10, in cells with 2% less and more volume, with the shape and atoms relaxed", "program": "The DFT code, with our own scripts for the modes and their slopes", "known_error": "In our tests on 14 insulators without moments, half of 62 measured slopes, all under 10 cm⁻¹ per GPa, were met within 0.4, and nine in ten within 1.1."}, "notes": ["A Grüneisen parameter is −d ln ν/d ln V, and a slope is that times the frequency over the bulk modulus, both at zero pressure and 0 K.", "In our tests, two codes' Grüneisen parameters differed by up to 0.15 for lines above 170 cm⁻¹, and mostly by up to 0.4 for those from 90 to 150, and none under 90 was compared. For a line near 90 cm⁻¹ that pressure softens fast, they were −5.9 and −4.4.", "Polar modes are taken at their transverse frequencies.", "The values leave out spin–orbit coupling.", "The remaining notes are on the crystal's structure and ground state.", "The gap in r²SCAN+rVV10 is typically 20 to 30% too narrow, by our tests.", "With spin–orbit coupling a gap in r²SCAN+rVV10 is usually too narrow, so it needn't be nearer the real one than the gap without."], "structure": {"cell": {"a": 7.016}, "sites": [["Ba", "4a", 0, 0, 0], ["Te", "4b", 0.5, 0.5, 0.5]], "relaxed_in": "r²SCAN+rVV10", "starting_structure": "a measured one from the Crystallography Open Database"}, "values": {"highest_mode_slope_cm-1_per_GPa": 6.2, "highest_mode_gruneisen_parameter": 2.1, "least_gruneisen_parameter_of_modes_from_50_cm-1": 2.1, "modes": [{"frequency_cm-1": 98, "symmetry": "T1u", "allowed_in": "infrared", "gruneisen_parameter": 2.1, "slope_cm-1_per_GPa": 6.2, "kinetic_energy_and_motion": "Te 52%, Ba 48%"}], "bulk_modulus_GPa": 32}, "measured": ["Measured: bulk modulus 29.4 GPa.", "Measured: bulk modulus 29.4 GPa (high-pressure x-ray diffraction)."], "ground_state": {"method": "r²SCAN+rVV10", "program": "dft", "energy_above_hull_meV_per_atom": 0, "magnetic_order": "none"}, "notes_on_the_results": {"notes": ["A separate calculation of its harmonic spectrum, by frozen waves, found no imaginary mode at its own wavevectors."]}, "run_times": {"this_property": ["r²SCAN+rVV10 relaxation in a fixed cell (2 atoms, 432 k-points, 1 step): 5 s on 4 vCPUs (AMD EPYC).", "r²SCAN+rVV10 relaxation in a fixed cell, 2 runs (2 atoms, 432 k-points, 1 step): 6 to 8 s each on 4 vCPUs (AMD EPYC).", "r²SCAN+rVV10 finite-difference Γ-point phonons with their ground state, 3 runs (2 atoms, 6×6×6 k-mesh): 12 to 15 s each on 4 vCPUs (AMD EPYC), summing to 40 s.", "Together these used 3.9 vCPU-minutes."]}}